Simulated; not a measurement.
{"material": "amorphous LaTaO₄ on GaSb", "family": "amorphous insulators on silicon, germanium and other cubic channels", "design": {"channel": "GaSb", "host": "La", "guest": "Ta", "share": 0.5, "nitrogen": 0}, "what": "one cell of amorphous LaTaO₄", "formula": "La16Ta16O64", "method": "Quenched from the melt with the learned potential PET-MAD, which also gave the vibrations, and relaxed with its cell in r²SCAN (our DFT code). The gap with vibrations is from one snapshot, so its difference from the gap at rest is noisy. A gap is at Γ. It passes over one filled level for every 20 anions, and up to as many empty ones that are spread over fewer than ten atoms. The optical permittivity is from r²SCAN in VASP.", "check_against_measurements": {"summary": "This method failed its check, against internal photoemission from one group on 12 channels and photoemission from seven groups on silicon. Between channels, a change in the insulator's conduction edge over the channel's valence edge was 0.68 eV off (root mean square), where 0.5 was allowed and predicting no change gives 0.70. A change of insulator was 0.69 eV off for electrons, against 0.64, and 0.87 for holes, against 0.92. Without silica, both were about twice as far off as predicting no change. Against internal photoemission, the conduction edges of insulators other than silica lay 0.5 eV too low on silicon, on average, and 0.5 eV too high on germanium. Barriers for holes were 0.7 eV too high on average, and Al₂O₃'s and HfO₂'s on silicon 0.9 to 2.3 eV too high. Nine of the alloy channels weren't compared, SiGe among them. The channel's gap, which the barrier for electrons subtracts, is unchecked, as are the density, the permittivity and the bonds.", "properties": {}}, "caveats": ["By our own rule, a cell is partly crystallised if its cations' strongest Bragg peak is over half a perfect crystal's. Glassy ones have 0.15 to 0.4 of it, and some lie between.", "The hybrid's gaps of these glasses can miss those of real films by about 2 eV either way. Silica's is 9.9 eV against a measured 8.9 (Afanas'ev and Stesmans, 2000)."], "quench_ps": 14.4, "partly_crystallised": false, "density_g_cm3": 6.875, "optical_permittivity_zz": 4.022, "gap_ev": {"r2scan": 4.165, "hse06": 5.245, "dielectric_dependent_pbe0": 6.0, "dielectric_dependent_pbe0_with_vibrations": 5.61}, "cations": {"La": {"anions_around": 7.25, "median_bond_angstrom": 2.517}, "Ta": {"anions_around": 5.75, "median_bond_angstrom": 1.965}}, "largest_force_left_ev_angstrom": 0.021, "structure_from_learned_potential": {"lattice_angstrom": [[11.402, 0.0, 0.0], [0.0, 11.402, 0.0], [0.0, 0.0, 11.402]], "sites_fractional": [["O", 0.2701, 0.2712, 0.1247], ["Ta", 0.1832, 0.9722, 0.6284], ["O", 0.1152, 0.5033, 0.0638], ["O", 0.8102, 0.3912, 0.1581], ["Ta", 0.8907, 0.802, 0.0998], ["Ta", 0.5674, 0.2465, 0.2793], ["O", 0.1219, 0.2477, 0.4313], ["O", 0.9675, 0.8801, 0.2427], ["O", 0.8755, 0.9459, 0.8067], ["O", 0.7567, 0.6909, 0.4233], ["La", 0.01, 0.5738, 0.8874], ["O", 0.8866, 0.6636, 0.2044], ["Ta", 0.2164, 0.2296, 0.2943], ["O", 0.7487, 0.8471, 0.2051], ["Ta", 0.6431, 0.4822, 0.7674], ["La", 0.3742, 0.9734, 0.1559], ["La", 0.8999, 0.6028, 0.5629], ["O", 0.2086, 0.0707, 0.2681], ["La", 0.0462, 0.012, 0.926], ["O", 0.6545, 0.1311, 0.6535], ["O", 0.2901, 0.007, 0.5078], ["La", 0.0799, 0.5575, 0.2585], ["O", 0.5477, 0.4123, 0.305], ["O", 0.0561, 0.1773, 0.0347], ["O", 0.297, 0.5568, 0.3272], ["O", 0.5869, 0.2754, 0.1019], ["O", 0.8389, 0.214, 0.5217], ["O", 0.026, 0.7594, 0.0069], ["O", 0.7706, 0.2333, 0.9307], ["O", 0.0873, 0.3339, 0.2252], ["La", 0.7001, 0.0333, 0.1135], ["O", 0.3808, 0.8224, 0.9212], ["O", 0.1978, 0.8049, 0.5693], ["O", 0.199, 0.6719, 0.889], ["O", 0.7343, 0.8404, 0.652], ["O", 0.9737, 0.1775, 0.771], ["O", 0.9801, 0.7564, 0.4377], ["O", 0.5694, 0.2309, 0.4598], ["Ta", 0.2122, 0.7545, 0.0401], ["Ta", 0.1221, 0.3282, 0.0435], ["La", 0.844, 0.0206, 0.6072], ["La", 0.4231, 0.1322, 0.5925], ["O", 0.4473, 0.944, 0.7134], ["O", 0.7434, 0.4159, 0.455], ["O", 0.549, 0.6787, 0.227], ["Ta", 0.8432, 0.816, 0.3519], ["O", 0.1018, 0.6046, 0.6826], ["Ta", 0.2125, 0.7172, 0.716], ["Ta", 0.4763, 0.9462, 0.8781], ["O", 0.1613, 0.8798, 0.7744], ["O", 0.5379, 0.5839, 0.8283], ["O", 0.6082, 0.8198, 0.8391], ["O", 0.2217, 0.1138, 0.7082], ["O", 0.5825, 0.3468, 0.8827], ["O", 0.3458, 0.8362, 0.3223], ["Ta", 0.6961, 0.2955, 0.5501], ["La", 0.5404, 0.7457, 0.6398], ["O", 0.3207, 0.3181, 0.596], ["O", 0.6327, 0.0529, 0.8969], ["O", 0.7496, 0.3147, 0.7216], ["La", 0.5487, 0.7031, 0.0142], ["O", 0.705, 0.589, 0.6614], ["O", 0.774, 0.4682, 0.8863], ["O", 0.4736, 0.1848, 0.7855], ["O", 0.0453, 0.0037, 0.5511], ["O", 0.3895, 0.0644, 0.9626], ["La", 0.4174, 0.4426, 0.4722], ["O", 0.4764, 0.6513, 0.4499], ["O", 0.8808, 0.9632, 0.0432], ["O", 0.9719, 0.3731, 0.9538], ["O", 0.5475, 0.9124, 0.0561], ["O", 0.2004, 0.9155, 0.0442], ["O", 0.8914, 0.6959, 0.7675], ["Ta", 0.7068, 0.381, 0.0328], ["O", 0.5108, 0.0972, 0.2334], ["La", 0.1368, 0.2886, 0.6415], ["O", 0.6293, 0.5155, 0.072], ["Ta", 0.7844, 0.8122, 0.8088], ["O", 0.8012, 0.9519, 0.4258], ["O", 0.3566, 0.7071, 0.1153], ["O", 0.2111, 0.3332, 0.9026], ["O", 0.7227, 0.2003, 0.2793], ["Ta", 0.4027, 0.6845, 0.3028], ["La", 0.1384, 0.8807, 0.3609], ["Ta", 0.6354, 0.1916, 0.8093], ["La", 0.3957, 0.2706, 0.9588], ["O", 0.7803, 0.7491, 0.9779], ["La", 0.9128, 0.2976, 0.3428], ["O", 0.1537, 0.735, 0.1971], ["O", 0.3666, 0.265, 0.3488], ["O", 0.965, 0.4798, 0.4077], ["O", 0.9634, 0.4174, 0.7192], ["La", 0.7042, 0.5542, 0.2785], ["O", 0.3584, 0.6605, 0.6811], ["Ta", 0.8955, 0.3089, 0.8232], ["O", 0.57, 0.3939, 0.6349]]}, "structure_after_r2scan": {"lattice_angstrom": [[11.511, 0.26, -0.105], [0.26, 11.414, -0.11], [-0.105, -0.11, 11.298]], "sites_fractional": [["O", 0.2714, 0.2697, 0.1283], ["Ta", 0.1906, 0.9743, 0.6338], ["O", 0.1188, 0.5092, 0.0722], ["O", 0.8015, 0.3901, 0.1652], ["Ta", 0.8876, 0.801, 0.1012], ["Ta", 0.5632, 0.2474, 0.2792], ["O", 0.1148, 0.2388, 0.4292], ["O", 0.968, 0.8766, 0.2475], ["O", 0.879, 0.9413, 0.807], ["O", 0.7588, 0.6915, 0.4229], ["La", 0.0276, 0.566, 0.8813], ["O", 0.8859, 0.6656, 0.2106], ["Ta", 0.2148, 0.2266, 0.2959], ["O", 0.7492, 0.8516, 0.2052], ["Ta", 0.642, 0.4825, 0.7663], ["La", 0.372, 0.9718, 0.1473], ["La", 0.8986, 0.6042, 0.568], ["O", 0.211, 0.0677, 0.2642], ["La", 0.0433, 0.0096, 0.9298], ["O", 0.6606, 0.1327, 0.6517], ["O", 0.2898, 0.0064, 0.5083], ["La", 0.0754, 0.5601, 0.2718], ["O", 0.5342, 0.4125, 0.3052], ["O", 0.0673, 0.1785, 0.0315], ["O", 0.2955, 0.5632, 0.331], ["O", 0.585, 0.2784, 0.099], ["O", 0.8403, 0.2105, 0.5201], ["O", 0.0234, 0.7477, 0.0114], ["O", 0.7719, 0.2348, 0.9311], ["O", 0.0859, 0.3367, 0.227], ["La", 0.6962, 0.0351, 0.1135], ["O", 0.399, 0.8246, 0.8972], ["O", 0.2057, 0.8054, 0.5686], ["O", 0.2072, 0.6696, 0.8882], ["O", 0.745, 0.8322, 0.6457], ["O", 0.9718, 0.1771, 0.7766], ["O", 0.9834, 0.7486, 0.4398], ["O", 0.571, 0.2267, 0.4572], ["Ta", 0.2016, 0.7412, 0.0498], ["Ta", 0.1235, 0.331, 0.0478], ["La", 0.8478, 0.0187, 0.6087], ["La", 0.4171, 0.1392, 0.5848], ["O", 0.4549, 0.949, 0.7004], ["O", 0.7396, 0.4098, 0.4494], ["O", 0.5458, 0.6871, 0.2246], ["Ta", 0.8463, 0.8105, 0.3533], ["O", 0.1085, 0.6063, 0.6771], ["Ta", 0.2197, 0.7132, 0.7135], ["Ta", 0.4813, 0.9536, 0.8686], ["O", 0.1679, 0.8798, 0.7755], ["O", 0.5378, 0.5923, 0.8234], ["O", 0.6173, 0.8251, 0.8312], ["O", 0.2246, 0.1177, 0.7115], ["O", 0.5797, 0.3505, 0.8797], ["O", 0.3461, 0.8393, 0.3194], ["Ta", 0.6956, 0.293, 0.5476], ["La", 0.5411, 0.7452, 0.6403], ["O", 0.3081, 0.3253, 0.5981], ["O", 0.6352, 0.0564, 0.8965], ["O", 0.7494, 0.316, 0.7205], ["La", 0.5516, 0.7097, 0.0083], ["O", 0.7055, 0.5849, 0.662], ["O", 0.7688, 0.4646, 0.8896], ["O", 0.4754, 0.1855, 0.782], ["O", 0.0498, 0.0064, 0.5587], ["O", 0.3852, 0.0671, 0.9566], ["La", 0.4054, 0.4528, 0.4806], ["O", 0.4815, 0.6505, 0.4454], ["O", 0.8833, 0.9624, 0.048], ["O", 0.9711, 0.3772, 0.9612], ["O", 0.5466, 0.9168, 0.0497], ["O", 0.2001, 0.9014, 0.0424], ["O", 0.8945, 0.6858, 0.7737], ["Ta", 0.7006, 0.3807, 0.035], ["O", 0.5014, 0.1061, 0.2228], ["La", 0.1273, 0.2874, 0.6378], ["O", 0.6218, 0.5184, 0.0732], ["Ta", 0.789, 0.8109, 0.8059], ["O", 0.8034, 0.949, 0.4281], ["O", 0.3551, 0.7039, 0.1094], ["O", 0.2093, 0.3448, 0.9068], ["O", 0.7181, 0.1954, 0.2759], ["Ta", 0.4005, 0.6857, 0.299], ["La", 0.1388, 0.8845, 0.3649], ["Ta", 0.6365, 0.1935, 0.8082], ["La", 0.3945, 0.2725, 0.9576], ["O", 0.7799, 0.7529, 0.978], ["La", 0.9097, 0.2975, 0.3439], ["O", 0.1554, 0.7321, 0.2108], ["O", 0.358, 0.2633, 0.3623], ["O", 0.9678, 0.4732, 0.4194], ["O", 0.9628, 0.4164, 0.7235], ["La", 0.6913, 0.5539, 0.2849], ["O", 0.3609, 0.6472, 0.6687], ["Ta", 0.8932, 0.3124, 0.8286], ["O", 0.5684, 0.3969, 0.6307]]}, "run_times": ["r²SCAN and HSE06 on the channel's crystal in our DFT code (8 atoms): 64 s on 16 vCPUs (AMD EPYC).", "melt, quench and vibrations of the glass with PET-MAD, 6 runs (96 atoms): 707 to 2,110 s each on 4 vCPUs (AMD EPYC, Intel Xeon).", "r²SCAN relaxation of the glass in our DFT code, 6 runs (96 atoms): 249 to 568 s each on 16 vCPUs (AMD EPYC).", "levels of the glass in our DFT code, once with HSE06 and twice with dielectric-dependent PBE0, 6 runs (96 atoms): 239 to 573 s each on 16 vCPUs (AMD EPYC, Intel Xeon).", "melt and quench of the insulator on the channel with PET-MAD, 10 runs (244 atoms): 718 to 1,543 s each on 16 vCPUs (AMD EPYC, Intel Xeon).", "r²SCAN relaxation of the stack in our DFT code, 10 runs (244 atoms): 389 to 604 s each on 16 vCPUs (AMD EPYC, Intel Xeon)."]}